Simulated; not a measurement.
{"formula": "Ba2GaGeN", "space_group": "P2_1/m", "property": "point defect", "of": {"defect": "N on Ge's site"}, "method": {"name": "r²SCAN+rVV10 supercell at one k-point, searched from several starting structures in PBEsol, relaxed in VASP, given its energies by single points in our DFT code, corrected for its size, and set against HSE06's band edges", "program": "VASP 6.6.1 for the supercells' structures, with our DFT code for their energies, our DFT code for the band edges and the permittivity, and pydefect 0.10.1 for the correction", "known_error": "This sort of defect wasn't checked systematically, but donors' levels deeper than 0.1 eV were 0.4 eV from measured ones on average, and anion vacancies' 0.6 eV; formation energies were 0.5 eV off for Schottky and Frenkel pairs, nearly all in halides, and a like calculation of neutral oxygen vacancies was 0.8 eV off; those tests had no host whose gap r²SCAN closes. All those tests but the oxygen vacancies' had VASP's energies for the supercells, and not our DFT code's. The cells weren't relaxed again in our DFT code, which would usually change the energies only slightly."}, "notes": ["N₂ is taken as no richer than at 1000 K and 1 bar, and all else is at 0 K.", "Only the nearest neighbours are listed, so longer bonds may be left out."], "caution": "Some of these results are doubtful; see the notes after them.", "values": {"host_band_gap_eV": 0.38, "stable_charges": [1, 0], "further_charges_may_be_stable": true, "transition_levels": [{"charges": "+1/0", "above_valence_band_eV": 0.37, "below_conduction_band_eV": 0.01, "kind": "shallow donor"}], "formation_energy_with_fermi_level_at_valence_band_top_eV": {"+1": 0.95, "0": 1.32}, "formation_energy_with_fermi_level_in_mid_gap_eV": 1.14, "growth_for_these_energies": {"favours_the_defect": "most", "chemical_potentials_from_elements_at_0_K_eV": {"N": -1.11, "Ge": -1.29}, "in_equilibrium_with": ["solid Ba₃Ga₂N₄ from the Materials Project", "solid Ba₁₂N₇ from our own calculations", "solid Ba₆Ga₅N from the Materials Project"]}, "opposite_growth": {"chemical_potentials_from_elements_at_0_K_eV": {"N": -1.03, "Ge": -0.56}, "in_equilibrium_with": ["solid BaGe from the Materials Project", "solid BaGaGe from the Materials Project"], "adds_to_formation_energy_eV": 0.64}}, "structure": {"cell": {"a": 7.246, "b": 4.184, "c": 9.265, "beta": 108.86}, "sites": [["Ba", "2e", 0.1887, 0.25, 0.3819], ["Ba", "2e", 0.2033, 0.25, 0.9609], ["Ga", "2e", 0.5398, 0.25, 0.754], ["Ge", "2e", 0.6575, 0.25, 0.297], ["N", "2e", 0.8146, 0.25, 0.8281]], "relaxed_in": "r²SCAN+rVV10", "starting_structure": "a measured one from the Crystallography Open Database"}, "ground_state": {"method": "r²SCAN+rVV10", "program": "our DFT code", "energy_above_hull_meV_per_atom": 0, "magnetic_order": "none"}, "notes_on_the_results": {"notes": ["Charges from +1 to −1 were calculated, in a supercell of 50 atoms whose images lie 10.6 Å apart. There, at one mean-value k-point, away from Γ, VASP relaxed ten defect structures with PBEsol, and then, with r²SCAN+rVV10, the best at each charge that the defect held. A relaxation stops, often at its first step in the second functional, once it is predicted to gain under 4 meV more in the first or 8 meV in the second, and that gain is counted. One that runs out of steps may have up to 50 meV left. The size correction (after Kumagai and Oba) uses a static permittivity of 16 to 39 by axis, from our DFT code's perturbation theory with r²SCAN. That functional gives this crystal a direct gap of only 0.51 eV, so the permittivity is a rough one, from a coarse k-mesh that avoids the points of high symmetry.", "Aligned by the mean electrostatic potential, HSE06's valence-band top lies 0.18 eV below r²SCAN+rVV10's, and its conduction-band bottom 0.17 eV above r²SCAN+rVV10's, whose gap is 0.03 eV with the supercell's settings. Since its bands meet or nearly do, r²SCAN+rVV10's edges needn't be the same states as HSE06's, so whatever rests on them is rough. Unless it is said below, a deep level stays put while those edges move, so its depth changes by that edge's shift.", "The formation energies and levels are from single points in our DFT code with r²SCAN+rVV10, at the same k-point, on the structures that VASP relaxed: the perfect cell's and the defect's at a charge of +1. The elements' energies are our DFT code's too, as the chemical potentials are. The structures, the spins, the orbitals that decide which states count and the band masses are VASP's. So are r²SCAN's own gap and band edges above.", "The level (+1/0) is shallow: no deeper state of its electron was found by a search that began in PBEsol, and a hydrogen-like model with a calculated band mass of 0.46 free-electron masses binds it by under 0.01 eV.", "At a charge of +1, it has 2 Ga at 1.98 Å and 2 Ba at 3.30 to 3.37 Å, where Ge had 2 Ga at 2.49 Å and 2 Ba at 3.51 Å, and lies 0.7 Å off the site.", "At a charge of −1 the extra electrons spread widely from each of the search's usual starting structures that settled in PBEsol, whose conduction band lies too low. So three distorted starting structures were relaxed again at a k-point where that band lies 0.33 eV higher. None gave a settled structure with those electrons localised in the gap. A DX centre isn't ruled out.", "The remaining notes are on the crystal's structure and ground state.", "In r²SCAN+rVV10, a gap as narrow as this crystal's is often half the real one, or less."]}, "run_times": {"this_property": ["Our DFT code, r²SCAN single point, 2 runs (10 atoms): 8 s (36 k-points) and 14 s (144 k-points) on 4 vCPUs (AMD EPYC).", "Our DFT code, r²SCAN single point with band energies (10 atoms, 96 k-points, bands at 160 k-points): 14 s on 16 vCPUs (AMD EPYC).", "Our DFT code, r²SCAN single point with band energies, 2 runs (10 atoms, 96 k-points): 13 s (bands at 15 k-points) and 14 s (bands at 22 k-points) on 4 vCPUs (AMD EPYC).", "Our DFT code, HSE06 single point with band energies, 4 runs (10 atoms, 70 k-points): from 3.0 min (bands at 2 k-points) to 6.0 min (bands at 14 k-points) on 16 vCPUs (AMD EPYC), summing to 18 min.", "Our DFT code, r²SCAN single point with band energies (10 atoms, 72 k-points, bands at 4 k-points): 13 s on 4 vCPUs (AMD EPYC).", "Our DFT code, r²SCAN DFPT permittivity and Born charges with their ground state (10 atoms, 36 k-points): 2.1 min on 16 vCPUs (AMD EPYC).", "Our DFT code, r²SCAN DFPT Γ-point phonons with their ground state (10 atoms, 36 k-points): 7.4 min on 16 vCPUs (AMD EPYC).", "pydefect, finite-size charge corrections, 8 runs: 2 to 3 s each on 4 vCPUs (AMD EPYC), summing to 17 s.", "Our DFT code, r²SCAN+rVV10 single point, 2 runs (50 atoms, 1 k-point): 26 s (charged cell) and 58 s on 4 vCPUs (Intel Xeon).", "Our DFT code, r²SCAN+rVV10 single point with band energies (10 atoms, 72 k-points, bands at 4 k-points): 21 s on 4 vCPUs (Intel Xeon).", "Its runs, timed or not, include those on the perfect crystal, and any on an element, but not those behind its hull of competing phases."]}}